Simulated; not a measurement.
{"formula": "Cr3Mn3B4", "space_group": "Amm2", "property": "orbital make-up of the electronic states", "method": {"name": "r²SCAN, with Löwdin's projections of the states", "program": "our DFT code", "known_error": "In our tests on 61 crystals, our DFT code and VASP agreed within 0.05 eV on a centre and 1 point on a share nine times in ten, but another choice of orbitals often changes a share by 10 to 60% of itself, and typically moves a centre by 0.1 eV, or by 0.3 for an early metal's d and 0.7 for a metal's p."}, "notes": ["Our DFT code projects the states on free atoms' orbitals, made orthogonal by Löwdin's method, and our own script averages over energy, so counts and shares are approximate.", "A shell's centre is the mean energy of the middle 80% of its filled states, over all its element's atoms, and its marks are the means around their 10% and 90% points. Its count includes its share of the bonds, so a formally empty shell has one too.", "Energies are from the Fermi level, and states are counted down to −12 eV, or −17 for Cr 3d and B 2p. A shell may have gaps between its marks, so its centre is a mean and needn't be a level. Weight in a distant band can pull a mark far out, and the centre too.", "Densities of states are of both spins, and are converged to about 5%, except beside narrow peaks and in dips. Those at the Fermi level are averaged over about 0.1 eV, so beside a steep edge they take in its tail.", "The rest of the states lies in shells that aren't named, such as most elements' outer s, or in no orbital, as between the atoms. Most metals' empty p shells aren't projected on, so their neighbours' counts and shares take in part of that weight.", "The remaining notes are on the crystal's structure and ground state.", "r²SCAN puts the magnetic metals Cr, Fe and Co too low in energy beside many of their compounds, so one that has been made can seem unstable, most of all where that element is among its competing phases.", "r²SCAN can give a metal moments that are too large, or that the real one lacks, and can choose the wrong order."], "values": {"filled_shells": {"Cr 3d": {"electrons_per_atom": 5.2, "centre_eV": -2.72, "lower_mark_eV": -6.1, "upper_mark_eV": -0.6}, "Mn 3d": {"electrons_per_atom": 5.7, "centre_eV": -2.67, "lower_mark_eV": -5.3, "upper_mark_eV": -0.7}, "B 2p": {"electrons_per_atom": 2.6, "centre_eV": -4.71, "lower_mark_eV": -8.4, "upper_mark_eV": -2.3}}, "states_at_the_fermi_level_per_eV_per_atom": 0.36, "mean_states_per_eV_per_atom_in_ranges_from_the_fermi_level": {"−1.5 to 0 eV": 0.68, "−0.3 to 0 eV": 0.47, "0 to 0.3 eV": 0.42, "0 to 1.5 eV": 0.78}, "shares_at_the_fermi_level_percent": {"Cr 3d": 53, "Mn 3d": 39, "B 2p": 5, "the rest": 3}, "states_at_the_fermi_level_per_eV_per_atom_of_its_element": {"Cr 3d": 0.64, "Mn 3d": 0.47, "B 2p": 0.048}}, "structure": {"cell": {"a": 2.943, "b": 7.822, "c": 7.795}, "sites": [["Cr", "2a", 0, 0, 0], ["Cr", "4d", 0, 0.1751, 0.3236], ["Mn", "2a", 0, 0, 0.6495], ["Mn", "4e", 0.5, 0.2483, 0.0726], ["B", "2b", 0.5, 0, 0.2102], ["B", "2b", 0.5, 0, 0.4391], ["B", "4e", 0.5, 0.1149, 0.8215]], "relaxed_in": "r²SCAN", "starting_structure": "a calculated one from the Alexandria database"}, "ground_state": {"method": "r²SCAN", "program": "our DFT code", "energy_above_hull_meV_per_atom": 35, "magnetic_order": "ferromagnetic"}, "notes_on_the_results": {"notes": ["Within 1.5 eV of the Fermi level the density of states, per eV and atom and averaged over about 0.1 eV, is highest (1.07) at +1.20 eV. Within 1.5 eV of the Fermi level it is lowest (0.36) at the Fermi level."]}, "run_times": {"this_property": ["Our DFT code, r²SCAN single point with density of states (10 atoms, 588 k-points, 3,168-point k-mesh for the density of states, spin-polarised): 1.9 min on 16 vCPUs (AMD EPYC)."]}}